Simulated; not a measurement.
{"formula": "Eu3Au2", "space_group": "R-3", "property": "Bader charges", "method": {"name": "r²SCAN, with Bader's analysis of the density", "program": "our DFT code", "known_error": "In our tests on over 100 crystals, our DFT code's and VASP's mean charges of an element differed by 0.01 e in the median, and by about 0.3 e at most, in perchlorates, where our DFT code's match a calculation with all the electrons."}, "notes": ["Sites are numbered by element in the order of the structure's list, and are given only where an element's atoms differ by 0.05 e or more.", "A Bader charge is not an oxidation state: in a salt it's usually smaller, and in an alloy it also counts how the atoms share the space.", "Our own script averages the atoms' charges, and gives any maximum of the density on a bond between two like atoms of a non-metal or metalloid to those atoms.", "Electrons between the atoms, as in an electride, count as an atom's unless the density has a maximum there.", "The values leave out spin–orbit coupling.", "The remaining notes are on the crystal's structure and ground state.", "r²SCAN puts Eu's filled 4f levels too high, which narrows the gap of a compound of divalent Eu or closes it, and its volume can be 5% too small.", "r²SCAN can choose the wrong magnetic order in a metal."], "structure": {"cell": {"a": 9.278, "c": 17.944}, "sites": [["Eu", "3a", 0, 0, 0], ["Eu", "6c", 0, 0, 0.1999], ["Eu", "18f", 0.0053, 0.2526, 0.5929], ["Au", "18f", 0.022, 0.6119, 0.5687]], "relaxed_in": "r²SCAN", "starting_structure": "a calculated one from the Materials Project"}, "values": {"mean_charges_e": {"Eu": 1.09, "Au": -1.63}, "charges_of_unlike_sites_e": {"Eu1": 1.16, "Eu2": 1.13, "Eu3": 1.06}, "mean_basin_volumes_Å3": {"Eu": 25.3, "Au": 36.4}}, "ground_state": {"method": "r²SCAN", "program": "our DFT code", "energy_above_hull_meV_per_atom": 0, "magnetic_order": "ferromagnetic"}, "run_times": {"this_property": ["Our DFT code, r²SCAN single point with Bader charges (15 atoms, 6×6×6 k-mesh, spin-polarised): 1.8 min on 16 vCPUs (AMD EPYC)."]}}